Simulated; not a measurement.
{"material": "amorphous Si₄₉B₃₆Ti₁₅ oxide", "family": "silicate glasses and oxynitrides", "design": {"base": "Si", "second": "B", "second_percent": 36, "third": "Ti", "third_percent": 15, "fourth": null, "fourth_percent": 0, "nitrogen": 0}, "nominal_atomic_percent": {"B": 12.77, "O": 64.54, "Si": 17.38, "Ti": 5.32}, "method": "One cell of this glass, which learned potentials quenched from the melt and DFT then relaxed. One cell's values scatter about the glass's. Springs kept the hot anions from pairing. So fast a quench leaves more disorder than a real glass has, and the composition may really crystallise or unmix. VASP then calculated the cells in r²SCAN+rVV10 at one k-point, without spin. A cell counts as relaxed if no force is over 0.15 eV/Å. A learned potential proposes how the ions follow a strain or a field, and directions in which it slides are pinned. That can leave one cell's modulus a fifth too high. The moduli are Voigt's averages, an upper bound. Neighbours are counted within 1.32 times the cation's usual distance to its three nearest anions, and their means are over the cations. The mean bond length averages each kind of bond's median. The formation energy is from the elements' crystals and molecules, whose runs had their own cutoff and k-meshes, with no correction. The electrons' responses are plain r²SCAN's. The spectrum is of independent electrons on a finer mesh, with the empty bands raised by HSE06's shift. Tauc's line is fitted where α is 30,000 to 200,000 per cm, and no gap is given where it ends well below the cells' lowest transitions. The index is at 633 nm, from ε∞ in a finite field, with that spectrum's dispersion.", "check_against_measurements": {"summary": "Against measurements on dense films and bulk glasses of oxides and oxynitrides, this method's mean error, and its root-mean-square error in a change, were: density 1% low and 5% (45 cases); Young's modulus 18% low and 21% (29 cases); index 1% high and 3% (34 cases); dielectric constant κ 3% low and 37% (76 cases); Tauc gap 13% low and 23% (31 cases, and 1 with no value). Over amorphous materials of all sorts, they were 1% high and 2% for 50 bond lengths, and 1% high and 13% for 53 coordination numbers. No formation energy or thermal conductivity was compared.", "properties": {"density": {"bar": "met", "least_change_taken_as_resolved": "12%"}, "Young's modulus": {"bar": "missed, with an error in a change of 21% (23% among films), against a bar of 11% and 64% for predicting no change", "least_change_taken_as_resolved": "26%"}, "refractive index": {"bar": "missed, with an error in a change of 4.1% among films, against a bar of 3.5% and 19% for predicting no change", "least_change_taken_as_resolved": "7%"}, "dielectric constant κ": {"bar": "missed, with an error in a change of 37% (45% among films), against a bar of 15% and 90% for predicting no change", "least_change_taken_as_resolved": "57%"}, "Tauc gap": {"bar": "missed, with an error in a change of 23%, against a bar of 9% and 39% for predicting no change", "least_change_taken_as_resolved": "26%"}, "mean bond length": {"bar": "missed, with an error in a change of 2.7% among films, against a bar of 2% and 22% for predicting no change", "least_change_taken_as_resolved": "4%"}, "mean coordination number": {"bar": "missed, with an error in a change of 13% (15% among films), against a bar of 10% and 69% for predicting no change", "least_change_taken_as_resolved": "17%"}}}, "atoms_in_the_cell": {"B": 12, "O": 62, "Si": 17, "Ti": 5}, "density_g_per_cm3": 2.224, "youngs_modulus_gpa": 50.984, "mean_coordination": 3.706, "mean_bond_length_angstrom": 1.581, "formation_energy_ev_per_atom": -2.877, "bulk_modulus_gpa": 30.12, "shear_modulus_gpa": 20.931, "failures": [], "structure_from_the_learned_potential": {"cubic_cell_side_angstrom": 11.083, "positions_angstrom": {"B": [[8.383, 3.644, 3.358], [9.802, 0.728, 8.186], [7.056, 8.081, 5.083], [2.171, 5.506, 1.894], [7.869, 8.118, 2.747], [0.054, 9.041, 4.624], [1.697, 10.252, 7.637], [2.485, 1.548, 7.656], [10.524, 10.467, 6.33], [8.917, 5.997, 3.56], [3.63, 7.94, 4.37], [1.373, 4.703, 4.079]], "O": [[0.677, 5.017, 5.214], [5.091, 8.764, 7.683], [5.672, 10.892, 6.129], [7.488, 0.667, 4.355], [7.15, 1.556, 9.898], [1.988, 3.492, 3.984], [7.504, 5.766, 0.099], [0.964, 0.442, 1.82], [2.517, 6.642, 1.225], [7.531, 8.664, 3.948], [8.745, 2.443, 2.843], [1.776, 9.121, 8.373], [9.684, 0.286, 6.902], [4.952, 4.66, 4.999], [2.578, 0.183, 7.835], [6.327, 6.924, 4.983], [4.203, 2.311, 0.002], [8.957, 3.396, 10.878], [4.825, 0.53, 9.269], [9.299, 1.946, 8.515], [0.351, 9.633, 11.078], [0.52, 7.834, 4.998], [6.346, 10.245, 10.85], [2.585, 4.308, 1.397], [7.775, 4.127, 8.986], [2.818, 8.796, 10.852], [0.188, 1.199, 4.279], [3.2, 9.864, 2.022], [5.158, 10.773, 3.572], [10.58, 6.659, 7.552], [2.982, 2.304, 8.678], [1.955, 2.111, 6.551], [2.465, 0.5, 10.559], [7.34, 0.436, 1.743], [0.576, 9.678, 3.542], [8.91, 10.361, 11.016], [9.57, 11.042, 2.786], [7.672, 8.818, 1.605], [7.249, 8.754, 6.261], [6.045, 6.988, 9.43], [1.46, 5.619, 3.059], [10.101, 9.667, 5.316], [2.833, 0.645, 4.013], [5.346, 7.402, 0.791], [5.326, 2.075, 4.79], [8.434, 6.88, 2.643], [0.768, 10.381, 6.653], [9.781, 5.814, 9.909], [9.179, 4.719, 3.121], [9.212, 6.359, 4.847], [3.693, 6.997, 5.351], [5.145, 3.56, 2.577], [3.26, 9.227, 4.641], [7.012, 10.486, 8.317], [4.074, 7.631, 3.125], [5.168, 6.085, 7.221], [10.47, 11.033, 9.095], [7.254, 3.809, 4.122], [0.983, 7.079, 9.742], [5.031, 4.996, 11.004], [9.824, 8.435, 9.387], [3.453, 7.147, 8.924]], "Si": [[0.054, 0.087, 3.096], [6.351, 0.178, 9.586], [6.26, 9.727, 7.093], [5.999, 6.292, 10.885], [8.283, 2.652, 9.551], [3.584, 10.389, 3.539], [10.561, 7.0, 9.138], [7.574, 10.211, 0.82], [5.92, 0.56, 4.72], [8.522, 4.891, 10.276], [2.25, 8.053, 9.496], [3.624, 1.41, 9.887], [5.661, 3.514, 4.109], [8.281, 0.905, 2.967], [4.933, 7.264, 8.3], [5.051, 6.136, 5.623], [10.143, 9.834, 10.141]], "Ti": [[4.267, 3.787, 1.001], [10.778, 6.43, 5.769], [3.729, 7.961, 1.363], [1.786, 1.887, 4.768], [1.848, 10.426, 0.641]]}}, "structure_relaxed_by_dft": {"cubic_cell_side_angstrom": 11.113, "positions_angstrom": {"B": [[8.389, 3.656, 3.37], [9.825, 0.718, 8.219], [7.072, 8.102, 5.105], [2.181, 5.533, 1.903], [7.88, 8.145, 2.754], [0.072, 9.063, 4.642], [1.71, 10.276, 7.661], [2.513, 1.539, 7.66], [10.555, 10.487, 6.355], [8.944, 6.024, 3.569], [3.647, 7.976, 4.372], [1.377, 4.726, 4.092]], "O": [[0.669, 5.035, 5.227], [5.112, 8.782, 7.705], [5.697, 10.911, 6.14], [7.511, 0.657, 4.358], [7.168, 1.558, 9.918], [2.0, 3.516, 3.993], [7.517, 5.777, 0.088], [0.974, 0.445, 1.825], [2.52, 6.677, 1.233], [7.533, 8.681, 3.958], [8.756, 2.452, 2.858], [1.777, 9.154, 8.419], [9.71, 0.278, 6.93], [4.957, 4.677, 5.01], [2.605, 0.171, 7.842], [6.339, 6.946, 5.014], [4.203, 2.296, 0.008], [8.972, 3.41, 10.905], [4.835, 0.531, 9.294], [9.329, 1.939, 8.557], [0.343, 9.654, 0.008], [0.55, 7.858, 5.027], [6.354, 10.284, 10.887], [2.606, 4.335, 1.402], [7.802, 4.132, 9.001], [2.819, 8.821, 10.893], [0.208, 1.194, 4.304], [3.213, 9.895, 2.015], [5.179, 10.806, 3.579], [10.615, 6.688, 7.574], [2.99, 2.295, 8.7], [1.996, 2.095, 6.543], [2.462, 0.487, 10.576], [7.378, 0.443, 1.739], [0.585, 9.707, 3.554], [8.922, 10.379, 11.036], [9.608, 11.084, 2.801], [7.678, 8.853, 1.615], [7.272, 8.781, 6.282], [6.044, 6.986, 9.456], [1.466, 5.645, 3.072], [10.146, 9.684, 5.336], [2.847, 0.667, 3.976], [5.367, 7.429, 0.789], [5.347, 2.075, 4.813], [8.457, 6.908, 2.649], [0.766, 10.404, 6.69], [9.792, 5.833, 9.919], [9.184, 4.736, 3.149], [9.264, 6.404, 4.85], [3.707, 7.029, 5.351], [5.135, 3.543, 2.594], [3.281, 9.269, 4.64], [7.023, 10.512, 8.345], [4.094, 7.666, 3.124], [5.159, 6.105, 7.236], [10.492, 11.047, 9.124], [7.249, 3.823, 4.116], [0.978, 7.107, 9.77], [5.042, 5.002, 11.065], [9.846, 8.455, 9.418], [3.456, 7.179, 8.951]], "Si": [[0.065, 0.09, 3.108], [6.363, 0.179, 9.614], [6.28, 9.75, 7.117], [6.005, 6.302, 10.919], [8.305, 2.654, 9.577], [3.602, 10.431, 3.531], [10.587, 7.021, 9.164], [7.59, 10.24, 0.819], [5.943, 0.558, 4.733], [8.539, 4.903, 10.296], [2.252, 8.08, 9.532], [3.627, 1.402, 9.913], [5.662, 3.52, 4.127], [8.309, 0.908, 2.973], [4.937, 7.282, 8.322], [5.058, 6.155, 5.635], [10.168, 9.855, 10.176]], "Ti": [[4.27, 3.773, 1.012], [10.818, 6.46, 5.786], [3.744, 7.984, 1.364], [1.804, 1.903, 4.761], [1.844, 10.453, 0.645]]}}, "run_times": ["melt and quench on the learned potential PET-MAD-S 1.6 (with VASP's single points, to correct its pressure), 6 runs (96 to 101 atoms): 5,285 to 8,121 s each on 4 vCPUs (AMD EPYC).", "r²SCAN+rVV10 relaxation in VASP, 6 runs (96 to 101 atoms): 297 to 1,071 s each on 16 vCPUs (AMD EPYC, Intel Xeon).", "r²SCAN response to a field in VASP, 4 runs (96 to 101 atoms): 1,435 to 1,966 s each on 16 vCPUs (AMD EPYC).", "r²SCAN response to a field in VASP (again, by damped steps, as the Born charges had missed their sum rule), 3 runs (96 to 99 atoms): 1,664 to 2,841 s each on 16 vCPUs (AMD EPYC, Intel Xeon).", "r²SCAN+rVV10 force constants in VASP, 4 runs (96 to 101 atoms): 453 to 1,865 s each on 16 vCPUs (AMD EPYC, Intel Xeon).", "r²SCAN+rVV10 elastic constants in VASP, 6 runs (96 to 101 atoms): 713 to 1,434 s each on 16 vCPUs (AMD EPYC, Intel Xeon).", "HSE06 levels in VASP, 4 runs (96 to 101 atoms): 152 to 199 s each on 16 vCPUs (AMD EPYC, Intel Xeon).", "r²SCAN optical spectrum in VASP, 4 runs (96 to 101 atoms): 482 to 641 s each on 16 vCPUs (AMD EPYC)."]}